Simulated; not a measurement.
{"material": "amorphous SiO₂/largely crystalline HfO₂ with an oxide layer of 50% Pm and 50% Zr, at 3.6×10¹⁴ cations/cm²", "family": "thinner and thicker dipole layers between amorphous silica and largely crystalline hafnia", "design": {"dopant": "Pm", "codopant": "Zr", "share": 50, "cations": 4}, "added_cations_1e14_per_cm2": {"Pm": 1.81, "Zr": 1.81}, "method": "Learned potentials made this structure. NEP89 quenched the two films, and PET-MAD relaxed them, and then, with every mass set to 25 u, melted the middle of the stack at 5000 K, held it at 3200 K for 4.5 ps, cooled it to 1400 K in 9 ps and then to 100 K, and relaxed it. r²SCAN in our DFT code at 500 eV (PAW, Γ point, dipole correction) then relaxed it for up to 12 steps, towards 0.12 eV/Å. Atoms tagged 0 stayed where the potentials put them, and those tagged 2 moved as one body. The undoped stacks' and crystalline oxides' values were calculated beforehand in our DFT code, with the same PAW files. A threshold shift is the vacuum step of a blank, which is the same stack with a layer of HfO₂, less this stack's. The learned potential is poor for open 4f shells, so it melted La in place of Pm, and only the DFT relaxation tells the two apart. There Pm is trivalent, with its 4f electrons held in the core, so their levels are left out of the gap. The blank's layer has as many cations as this one. What HSE06 adds to the blank is taken from a blank with eight. No cell was tested for whether bonds still join the silica to the hafnia.", "check_against_measurements": "At this dose the method failed its check. With La, Al and Y, mean shifts from the blank were 0.165 V off, where predicting no shift gives 0.166, though the three came out in the measured order. From the stack with no layer, which wasn't the check's zero, they were 0.05 V off. The measured values were interpolated or scaled from other doses, and the other elements and quantities are unchecked at this one. No measured shift was compared for Pm. No measured shift was compared for Zr.", "limits": "There is no silicon channel, gate metal or fixed charge, and the layer was put at the interface by hand. The potentials have no explicit long-range electrostatics. PET-MAD's energies favour large dipoles more than r²SCAN's do, so it probably exaggerates differences between layers. The slab's free faces can set its gap. The melt's height is fixed by an assumed volume for each oxide, which the added thickness mostly repeats.", "note": "This is one small glass. Its step scatters from glass to glass by 0.6 to 1.2 V, depending on the layer, so only the mean of many is a prediction. A state's shares are as our DFT code divides it among the atoms, and another division would give other shares.", "caution": "Some of these results are doubtful; see the notes after them.", "zero_of_the_shifts": "The blank only adds HfO₂ to HfO₂, which should shift nothing, yet its vacuum step lies 0.21 ± 0.05 V from that of the stack with no layer, for an unknown cause. So the zero of these shifts is unsure by about that much, and those from the blank were mostly more negative than the measured ones.", "threshold_shift_of_all_cells_V": {"mean": -0.258, "standard_error": 0.069, "cells": 127, "mean_from_the_stack_with_no_layer": -0.045}, "r2SCAN": {"vacuum_step_hafnia_less_silica_eV": -0.015, "slab_gap_eV": 4.126, "highest_filled_state_shares": {"O": 0.95, "Si": 0.0, "Hf": 0.05, "Zr": 0.0, "Pm": 0.0}, "lowest_empty_state_shares": {"O": 0.51, "Si": 0.07, "Hf": 0.06, "Zr": 0.18, "Pm": 0.18}, "threshold_shift_V": -0.944, "largest_force_left_eV_per_angstrom": 0.109, "dopants": {"Pm": {"effective_coordination_number": 5.25, "oxygen_bond_angstrom": 2.381, "share_of_its_oxygens_on_Si": 0.27, "share_of_its_oxygens_on_Hf": 0.73}, "Zr": {"effective_coordination_number": 4.61, "oxygen_bond_angstrom": 2.041, "share_of_its_oxygens_on_Si": 0.2, "share_of_its_oxygens_on_Hf": 0.7}}, "Si_O_Si_bridges": 45, "oxygens_on_one_Si": 6, "O_O_bonds": 0}, "structure_from_the_learned_potentials": {"cell_angstrom": [10.5, 10.5, 28.0], "elements": "O O O Si O O Si Si O O O O O O Si O O Si Si O O O Si O O Si Si Si Si O O O Si Si O O O O O O O O O Si O Si O O O O O O Si Si Si O Si O Si O Si O O Si O Si Si O O O O O O O Hf O O O Hf O O O Hf O O O O Hf Hf Hf O Hf Hf Hf O Hf Hf O Hf O Hf Hf O O O Hf Hf O O O O O Hf O O O Hf O O O Hf Hf O Hf O Hf Hf O O O O O O O O O Hf O O O O O O O Zr O O O O O O O Zr Pm Pm", "tags": "00101011101100111000011000001111010101111000110011001100011111110000110021212221121112122211212111211121221221111212221222212111111222112222121211111111111", "positions_angstrom": [[1.993, 1.491, 9.092], [4.124, 2.274, 7.696], [0.774, 8.046, 14.894], [9.264, 4.665, 6.171], [3.44, 10.297, 13.548], [5.684, 2.677, 5.664], [4.418, 9.819, 9.7], [3.909, 3.83, 11.614], [7.673, 1.008, 10.327], [8.797, 4.752, 7.726], [6.501, 9.515, 11.966], [1.012, 5.904, 10.112], [2.145, 7.383, 8.156], [10.11, 0.345, 8.848], [6.753, 5.188, 11.054], [8.887, 9.428, 10.65], [3.539, 3.323, 10.088], [0.971, 0.713, 8.085], [4.201, 2.12, 6.09], [4.209, 0.537, 5.728], [8.827, 8.846, 6.181], [3.98, 2.918, 12.945], [8.635, 10.491, 9.447], [0.707, 1.694, 6.802], [6.186, 9.282, 6.16], [2.077, 8.446, 6.923], [9.853, 7.606, 6.491], [4.667, 9.713, 6.548], [6.457, 0.596, 11.314], [4.862, 7.806, 12.666], [8.031, 4.545, 11.847], [6.787, 4.739, 9.486], [0.854, 7.152, 9.12], [9.252, 3.532, 11.385], [7.365, 2.613, 7.795], [6.216, 1.402, 12.658], [4.688, 10.034, 8.137], [2.963, 9.744, 10.406], [0.272, 4.034, 11.554], [0.812, 8.409, 10.125], [0.611, 10.308, 11.814], [10.065, 7.369, 8.117], [2.804, 2.816, 5.517], [7.881, 3.848, 8.713], [5.117, 0.588, 10.415], [9.155, 1.572, 13.79], [1.689, 9.894, 7.528], [1.978, 3.761, 7.794], [2.789, 5.013, 11.909], [6.844, 6.797, 11.212], [3.549, 8.567, 6.248], [7.71, 10.076, 8.184], [0.666, 7.666, 13.364], [1.216, 5.313, 11.62], [2.926, 2.761, 8.663], [8.186, 3.61, 5.498], [1.425, 3.113, 6.408], [5.168, 8.413, 10.036], [9.602, 9.672, 12.099], [8.831, 0.038, 13.23], [5.85, 8.046, 11.447], [9.324, 2.254, 12.319], [5.15, 1.176, 15.069], [1.683, 9.217, 11.212], [9.304, 6.249, 5.754], [7.235, 2.443, 6.173], [7.643, 9.903, 6.574], [7.726, 0.898, 5.882], [8.937, 3.269, 9.819], [5.358, 4.631, 11.652], [0.268, 4.088, 5.838], [0.856, 7.983, 5.939], [8.274, 4.761, 22.449], [9.4, 8.203, 18.767], [1.73, 3.008, 22.073], [5.34, 4.646, 14.882], [8.272, 1.262, 22.445], [0.258, 10.009, 20.688], [9.645, 8.258, 20.975], [3.991, 2.877, 16.794], [1.508, 1.324, 18.634], [0.256, 3.01, 20.686], [5.421, 4.741, 17.073], [7.899, 2.343, 14.448], [9.368, 4.784, 18.874], [2.981, 10.016, 20.49], [9.569, 9.964, 16.865], [1.73, 10.009, 22.076], [1.731, 6.508, 22.069], [6.981, 6.508, 22.077], [1.351, 3.076, 16.707], [2.708, 3.0, 18.362], [4.396, 8.261, 20.972], [2.672, 10.131, 18.309], [3.025, 8.261, 22.442], [8.092, 9.975, 18.34], [7.974, 6.514, 18.373], [6.518, 6.512, 16.895], [6.977, 3.008, 22.074], [1.619, 8.363, 18.21], [7.955, 2.987, 18.366], [0.147, 4.719, 17.297], [0.582, 1.26, 22.502], [6.514, 2.965, 16.67], [3.025, 4.758, 22.44], [9.644, 1.259, 20.974], [0.07, 1.334, 17.055], [5.833, 8.263, 22.502], [5.506, 3.008, 20.684], [6.67, 10.003, 16.827], [9.364, 1.244, 18.787], [4.163, 10.029, 17.003], [5.408, 1.207, 17.229], [2.983, 6.51, 20.486], [5.152, 8.345, 15.122], [5.509, 6.511, 20.687], [4.392, 1.258, 20.974], [0.584, 4.762, 22.499], [1.585, 4.722, 18.727], [8.232, 10.009, 20.491], [6.98, 10.009, 22.074], [9.642, 4.759, 20.974], [8.275, 8.259, 22.447], [5.987, 2.787, 14.275], [0.584, 8.256, 22.5], [2.743, 6.488, 18.32], [5.44, 8.303, 17.208], [6.87, 1.261, 18.63], [4.024, 6.449, 16.715], [4.096, 1.297, 18.848], [6.858, 4.7, 18.557], [8.231, 6.509, 20.491], [0.259, 6.508, 20.68], [5.832, 4.759, 22.499], [6.897, 8.279, 18.66], [9.345, 3.077, 16.927], [4.396, 4.759, 20.97], [5.83, 1.258, 22.5], [2.978, 3.005, 20.487], [3.023, 1.261, 22.45], [4.129, 4.768, 18.734], [8.228, 3.013, 20.49], [4.11, 8.157, 18.806], [5.511, 10.01, 20.681], [0.108, 8.083, 16.875], [1.37, 6.282, 16.785], [1.688, 0.161, 16.458], [0.772, 6.079, 12.993], [9.355, 6.422, 16.838], [1.963, 8.22, 12.479], [9.783, 8.186, 12.705], [10.456, 1.548, 14.753], [5.21, 9.888, 13.881], [2.497, 1.505, 14.765], [3.959, 6.49, 14.353]]}, "structure_after_r2SCAN": {"cell_angstrom": [10.5, 10.5, 28.0], "elements": "O O O Si O O Si Si O O O O O O Si O O Si Si O O O Si O O Si Si Si Si O O O Si Si O O O O O O O O O Si O Si O O O O O O Si Si Si O Si O Si O Si O O Si O Si Si O O O O O O O Hf O O O Hf O O O Hf O O O O Hf Hf Hf O Hf Hf Hf O Hf Hf O Hf O Hf Hf O O O Hf Hf O O O O O Hf O O O Hf O O O Hf Hf O Hf O Hf Hf O O O O O O O O O Hf O O O O O O O Zr O O O O O O O Zr Pm Pm", "tags": "00101011101100111000011000001111010101111000110011001100011111110000110021212221121112122211212111211121221221111212221222212111111222112222121211111111111", "positions_angstrom": [[1.993, 1.491, 9.092], [4.124, 2.274, 7.696], [0.708, 7.986, 14.769], [9.264, 4.665, 6.171], [3.292, 10.207, 13.362], [5.684, 2.677, 5.664], [4.449, 9.756, 9.685], [3.886, 3.77, 11.601], [7.694, 0.96, 10.324], [8.797, 4.752, 7.726], [6.465, 9.45, 11.938], [0.999, 5.895, 10.104], [2.145, 7.383, 8.156], [10.11, 0.345, 8.848], [6.763, 5.109, 11.081], [8.884, 9.34, 10.577], [3.543, 3.336, 10.057], [0.971, 0.713, 8.085], [4.201, 2.12, 6.09], [4.209, 0.537, 5.728], [8.827, 8.846, 6.181], [3.821, 2.806, 12.874], [8.645, 10.461, 9.437], [0.707, 1.694, 6.802], [6.186, 9.282, 6.16], [2.077, 8.446, 6.923], [9.853, 7.606, 6.491], [4.667, 9.713, 6.548], [6.465, 0.536, 11.287], [4.76, 7.704, 12.478], [8.063, 4.457, 11.825], [6.777, 4.704, 9.5], [0.854, 7.152, 9.12], [9.283, 3.453, 11.332], [7.365, 2.613, 7.795], [6.198, 1.423, 12.553], [4.688, 10.034, 8.137], [3.011, 9.646, 10.405], [0.319, 3.934, 11.477], [0.822, 8.423, 10.085], [0.622, 10.2, 11.82], [10.065, 7.369, 8.117], [2.804, 2.816, 5.517], [7.881, 3.848, 8.713], [5.134, 0.532, 10.382], [9.16, 1.441, 13.648], [1.689, 9.894, 7.528], [1.978, 3.761, 7.794], [2.807, 5.01, 11.887], [6.865, 6.716, 11.234], [3.549, 8.567, 6.248], [7.71, 10.076, 8.184], [0.629, 7.536, 13.272], [1.217, 5.245, 11.581], [2.926, 2.761, 8.663], [8.186, 3.61, 5.498], [1.425, 3.113, 6.408], [5.259, 8.362, 9.931], [9.606, 9.549, 12.024], [8.795, -0.087, 13.12], [5.858, 7.972, 11.373], [9.354, 2.132, 12.189], [5.057, 0.997, 14.866], [1.722, 9.143, 11.217], [9.304, 6.249, 5.754], [7.235, 2.443, 6.173], [7.643, 9.903, 6.574], [7.726, 0.898, 5.882], [8.959, 3.241, 9.766], [5.363, 4.53, 11.672], [0.268, 4.088, 5.838], [0.856, 7.983, 5.939], [8.111, 4.544, 22.178], [9.251, 7.991, 18.504], [1.566, 2.791, 21.802], [5.285, 4.52, 14.669], [8.108, 1.045, 22.174], [0.095, 9.792, 20.416], [9.481, 8.042, 20.703], [3.832, 2.626, 16.492], [1.346, 1.141, 18.405], [0.093, 2.794, 20.415], [5.276, 4.576, 16.834], [7.928, 2.212, 14.327], [9.208, 4.572, 18.601], [2.818, 9.799, 20.219], [9.461, 9.778, 16.615], [1.567, 9.792, 21.804], [1.567, 6.291, 21.798], [6.818, 6.292, 21.806], [1.246, 2.909, 16.439], [2.558, 2.805, 18.1], [4.233, 8.044, 20.7], [2.528, 9.948, 18.045], [2.861, 8.044, 22.17], [7.959, 9.781, 18.07], [7.829, 6.302, 18.113], [6.374, 6.314, 16.647], [6.814, 2.792, 21.802], [1.485, 8.174, 17.977], [7.83, 2.778, 18.113], [0.004, 4.518, 17.036], [0.418, 1.043, 22.23], [6.376, 2.769, 16.396], [2.862, 4.542, 22.168], [9.481, 1.042, 20.703], [-0.033, 1.132, 16.802], [5.67, 8.046, 22.23], [5.343, 2.791, 20.412], [6.546, 9.795, 16.552], [9.213, 1.038, 18.52], [4.051, 9.807, 16.762], [5.265, 0.98, 16.996], [2.82, 6.294, 20.214], [4.986, 8.12, 14.916], [5.346, 6.294, 20.416], [4.228, 1.042, 20.702], [0.42, 4.545, 22.228], [1.422, 4.518, 18.473], [8.069, 9.793, 20.219], [6.816, 9.792, 21.802], [9.479, 4.543, 20.703], [8.111, 8.042, 22.176], [6.005, 2.64, 14.23], [0.42, 8.04, 22.229], [2.585, 6.286, 18.059], [5.306, 8.096, 16.98], [6.728, 1.059, 18.367], [3.86, 6.204, 16.438], [3.939, 1.1, 18.577], [6.707, 4.485, 18.29], [8.068, 6.292, 20.22], [0.096, 6.292, 20.408], [5.669, 4.542, 22.227], [6.763, 8.081, 18.404], [9.229, 2.861, 16.684], [4.232, 4.542, 20.698], [5.667, 1.042, 22.229], [2.814, 2.788, 20.215], [2.86, 1.044, 22.178], [3.967, 4.544, 18.458], [8.065, 2.796, 20.218], [3.968, 7.912, 18.538], [5.348, 9.793, 20.41], [-0.044, 7.869, 16.683], [1.205, 6.098, 16.548], [1.642, 0.038, 16.23], [0.721, 5.936, 12.974], [9.195, 6.212, 16.573], [1.948, 8.029, 12.393], [9.762, 8.039, 12.573], [10.487, 1.406, 14.559], [5.031, 9.723, 13.764], [2.47, 1.456, 14.638], [3.944, 6.29, 14.114]]}, "notes_on_the_results": {"known_limit": "Where our DFT code holds a lanthanide's 4f shell in the core, it uses pslibrary's PAW files with an added f projector. That projector was set by agreement with VASP, so a repeat in VASP isn't wholly independent. "}, "run_times": ["melt and quench of 2 cells with the learned potential PET-MAD, 64 runs (155 atoms): 2,363 to 4,359 s each on 4 vCPUs (AMD EPYC, Intel Xeon).", "r²SCAN relaxation in our DFT code, 127 runs (155 atoms): 109 to 729 s each on 16 vCPUs (AMD EPYC, Intel Xeon).", "HSE06 single point in our DFT code, 4 runs (155 atoms): 402 to 594 s each on 16 vCPUs (AMD EPYC)."]}